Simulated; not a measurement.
{"formula": "Tm3Co2Ge4", "space_group": "C2/m", "property": "plasma frequency and Fermi velocity", "method": {"name": "r²SCAN", "program": "Our DFT code and BoltzTraP2 26.3.1", "known_error": "In our tests on 28 metals, its plasma frequencies missed the measured ones by 13% in the median and were mostly too high, most of all in the magnets Fe and FeSn, at 1.7 and 2.6 times the measured."}, "notes": ["BoltzTraP2 interpolated the bands from 2578 irreducible k-points. The sums over the Fermi surface are at 300 K, without spin–orbit coupling, averaged over magnetic domains. The plasma frequency is Drude's, unscreened. All electrons are taken to have one mean free path λ, which isn't calculated. Correlations that make electrons heavier are left out.", "These are the figures of the magnetic order that is given, and can change much with that order.", "The remaining notes are on the crystal's structure and ground state.", "Tm is calculated as trivalent, with its 4f electrons held in the core, so their moment and levels are left out. Its PAW file is pslibrary's, regenerated with an added f projector that was set by agreement with VASP.", "r²SCAN puts the magnetic metals Cr, Fe and Co too low in energy beside many of their compounds, so one that has been made can seem unstable, most of all where that element is among its competing phases.", "r²SCAN can give a metal moments that are too large, or that the real one lacks, and can choose the wrong order."], "structure": {"cell": {"a": 10.43, "b": 4.122, "c": 7.924, "beta": 108.05}, "sites": [["Tm", "2a", 0, 0, 0], ["Tm", "4i", 0.3734, 0, 0.3089], ["Co", "4i", 0.312, 0, 0.6327], ["Ge", "4i", 0.0937, 0, 0.3999], ["Ge", "4i", 0.2913, 0, 0.9216]], "relaxed_in": "r²SCAN", "starting_structure": "a calculated one from the Open Quantum Materials Database"}, "values": {"plasma_frequency_eV": 2.25, "rms_fermi_velocity_1e5_m_per_s": 2.77, "resistivity_times_mean_free_path_1e-16_ohm_m2": 29.9, "lowest_plasma_frequency_eV": 1.76, "highest_plasma_frequency_eV": 2.58, "resistivity_times_mean_free_path_along_best_axis_1e-16_ohm_m2": 24.1, "resistivity_times_mean_free_path_along_worst_axis_1e-16_ohm_m2": 44.1}, "ground_state": {"method": "r²SCAN", "program": "our DFT code", "energy_above_hull_meV_per_atom": 1, "magnetic_order_without_4f_moments": "antiferromagnetic"}, "notes_on_the_results": {"notes": ["The plasma frequency is 2.58 eV at 19° from a, 2.32 along b and 1.76 at 19° from the normal to the ab plane, with a root mean square of 2.25. On their own k-mesh, these sums have 0.45 states per eV and atom at the Fermi level.", "The resistivity times λ is 24.1 × 10⁻¹⁶ Ω m² at 16° from a, 27.6 along b and 44.1 at 16° from the normal to the ab plane, with a harmonic mean of 29.9."]}, "run_times": {"this_property": ["Our DFT code, r²SCAN single point with band energies, 12 runs (18 atoms, 288 k-points, spin-polarised): from 69 s (bands at 136 k-points) to 2.5 min (bands at 515 k-points) on 16 vCPUs (AMD EPYC), summing to 25 min.", "BoltzTraP2, band interpolation and Boltzmann transport, 4 runs (18 atoms): from 4 s (14 bands, 136 irreducible k-points) to 39 s (16 bands, 2,578 irreducible k-points) on 4 vCPUs (AMD EPYC), summing to 57 s.", "Together these used 6.7 vCPU-hours."]}}